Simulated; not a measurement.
{"formula": "Mg4Ag5In", "space_group": "P4/mmm", "property": "orbital make-up of the electronic states", "method": {"name": "r²SCAN, with Löwdin's projections of the states", "program": "our DFT code", "known_error": "In our tests on 61 crystals, our DFT code and VASP agreed within 0.05 eV on a centre and 1 point on a share nine times in ten, but another choice of orbitals often changes a share by 10 to 60% of itself, and typically moves a centre by 0.1 eV, or by 0.3 for an early metal's d and 0.7 for a metal's p."}, "notes": ["Our DFT code projects the states on free atoms' orbitals, made orthogonal by Löwdin's method, and our own script averages over energy, so counts and shares are approximate.", "A shell's centre is the mean energy of the middle 80% of its filled states, over all its element's atoms, and its marks are the means around their 10% and 90% points. Its count includes its share of the bonds, so a formally empty shell has one too.", "Energies are from the Fermi level, and states are counted down to −12 eV, or −17 for In 5s and In 5p. A shell may have gaps between its marks, so its centre is a mean and needn't be a level. Weight in a distant band can pull a mark far out, and the centre too.", "Densities of states are of both spins, and are converged to about 5%, except beside narrow peaks and in dips. Those at the Fermi level are averaged over about 0.1 eV, so beside a steep edge they take in its tail.", "These states are calculated without spin–orbit coupling, which would split In 5p."], "caution": "Some of these results are doubtful; see the notes after them.", "structure": {"cell": {"a": 3.339, "c": 16.516}, "sites": [["Mg", "2g", 0, 0, 0.0985], ["Mg", "2g", 0, 0, 0.2945], ["Ag", "1c", 0.5, 0.5, 0], ["Ag", "2h", 0.5, 0.5, 0.198], ["Ag", "2h", 0.5, 0.5, 0.391], ["In", "1b", 0, 0, 0.5]], "relaxed_in": "r²SCAN", "starting_structure": "a calculated one, made by putting other elements into a structure from the Materials Project or the Crystallography Open Database and relaxing it with the learned potential PET-OMat"}, "values": {"filled_shells": {"Ag 4d": {"electrons_per_atom": 9.9, "centre_eV": -5.41, "lower_mark_eV": -6.1, "upper_mark_eV": -4.7}, "In 5s": {"electrons_per_atom": 1.4, "centre_eV": -5.65, "lower_mark_eV": -8.8, "upper_mark_eV": -1.0}, "In 5p": {"electrons_per_atom": 2.6, "centre_eV": -3.43, "lower_mark_eV": -7.2, "upper_mark_eV": -0.6}}, "states_at_the_fermi_level_per_eV_per_atom": 0.27, "mean_states_per_eV_per_atom_in_ranges_from_the_fermi_level": {"−1.5 to 0 eV": 0.3, "−0.3 to 0 eV": 0.27, "0 to 0.3 eV": 0.25, "0 to 1.5 eV": 0.25}, "shares_at_the_fermi_level_percent": {"In 5p": 15, "Ag 4d": 5, "In 5s": 5, "the rest": 74}, "states_at_the_fermi_level_per_eV_per_atom_of_its_element": {"Ag 4d": 0.029, "In 5s": 0.14, "In 5p": 0.41}}, "ground_state": {"method": "r²SCAN", "program": "our DFT code", "energy_above_hull_meV_per_atom": 18, "magnetic_order": "none"}, "notes_on_the_results": {"notes": ["Within 1.5 eV of the Fermi level the density of states, per eV and atom and averaged over about 0.1 eV, is highest (0.32) at −1.20 eV. Within 1.5 eV of the Fermi level it is lowest (0.22) at +0.80 eV.", "The rest of the states lies in shells that aren't named, such as most elements' outer s, or in no orbital, as between the atoms. At the Fermi level it is so large that the named shells are a poor description. Most metals' empty p shells aren't projected on, so their neighbours' counts and shares take in part of that weight."]}, "run_times": {"this_property": ["Our DFT code, r²SCAN single point with density of states (10 atoms, 363 k-points, 1,600-point k-mesh for the density of states): 17 s on 16 vCPUs (AMD EPYC)."]}}